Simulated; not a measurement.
{"series": "Capture at the levels of Cd_Hf in monoclinic HfO₂", "what_changes": "the charge", "about": "These values are gathered from the members' own records, and the series may have further members that aren't given here. A pair of members is compared in the methods that have both. The methods disagree on it if two put it in opposite orders, each by more than any stated margin, and it's otherwise too close to tell if one is within that margin. Signs are counted likewise. A percentage is null where the mean size is within the margin. Agreement between methods doesn't show that they're right.", "quantities": [{"quantity": "the level above the valence band, in eV", "methods_and_checks": ["DFT, in supercells of 120 to 224 sites, with the screened hybrid HSE06, r²SCAN with 1/ε∞ of exact exchange (DD-r²SCAN), the middle-range hybrid HISS and plain r²SCAN. Each has its own band edges and its own curves, along the line between the two charges' minima. A small v is a vacancy. HSE06's levels passed their lab check, missing 55 measured ones, mostly in Si, Ge and GaN, by 0.13 eV on average (10% of the gap), while HISS's and r²SCAN's failed it. HSE06's differences within a host missed by 0.14 eV, nearly their own mean size, its only three in oxides were about 0.4 eV too shallow, and no gate oxide or silicon nitride was checked."], "members": [{"member": "(+2/+1)", "note": "Its own record has further notes. It's outside the gap in r²SCAN.", "HSE06": 0.23, "DD-r²SCAN": 0.73, "HISS": 0.79, "r²SCAN": -0.21}, {"member": "(+1/0)", "note": "Its own record has further notes.", "HSE06": 0.63, "DD-r²SCAN": 1.12, "HISS": 1.16, "r²SCAN": 0.06}, {"member": "(0/-1)", "note": "-1 is never the stable charge. Its own record has further notes.", "HSE06": 1.52, "DD-r²SCAN": 1.72, "HISS": 2.03, "r²SCAN": 0.42}, {"member": "(-1/-2)", "note": "-1 is never the stable charge. Its own record has further notes.", "HSE06": 1.1, "DD-r²SCAN": 1.56, "HISS": 1.61, "r²SCAN": 0.49}], "agreement": {"margin": 0.03, "all methods": {"on_each_member's_sign": {"agree": 3}, "on_each_pair's_order": {"agree": 5}}, "DD-r²SCAN against HSE06": {"on_each_member's_sign": {"agree": 4, "disagree": 0}, "on_each_pair's_order": {"agree": 6, "disagree": 0}, "mean_difference": 0.412, "mean_absolute_difference_as_percent_of_the_mean_size": 47.4, "mean_absolute_difference_in_changes_between_members_as_percent_of_their_mean_size": 21.4}, "HISS against HSE06": {"on_each_member's_sign": {"agree": 4, "disagree": 0}, "on_each_pair's_order": {"agree": 6, "disagree": 0}, "mean_difference": 0.527, "mean_absolute_difference_as_percent_of_the_mean_size": 60.6, "mean_absolute_difference_in_changes_between_members_as_percent_of_their_mean_size": 3.9}, "r²SCAN against HSE06": {"on_each_member's_sign": {"agree": 3}, "on_each_pair's_order": {"agree": 5}, "mean_difference": -0.68, "mean_absolute_difference_as_percent_of_the_mean_size": 78.2, "mean_absolute_difference_in_changes_between_members_as_percent_of_their_mean_size": 46.5}}}, {"quantity": "the mean of the two charges' relaxation energies, in eV", "methods_and_checks": ["DFT, in supercells of 120 to 224 sites, with the screened hybrid HSE06, r²SCAN with 1/ε∞ of exact exchange (DD-r²SCAN), the middle-range hybrid HISS and plain r²SCAN. Each has its own band edges and its own curves, along the line between the two charges' minima. A small v is a vacancy. These missed their lab check: 20 in HSE06, mostly in GaN, were too large by 0.17 eV on average (53% of their mean), as an offset and not a factor, though changes within a host were good to 28%."], "members": [{"member": "(+2/+1)", "note": "Its own record has further notes. HSE06's and DD-r²SCAN's rest on an extended curve.", "HSE06": 1.05, "DD-r²SCAN": 1.17, "HISS": 1.33, "r²SCAN": 0.32}, {"member": "(+1/0)", "note": "Its own record has further notes. HSE06's and r²SCAN's rest on an extended curve.", "HSE06": 1.14, "DD-r²SCAN": 1.23, "HISS": 1.37, "r²SCAN": 0.75}, {"member": "(0/-1)", "note": "-1 is never the stable charge. Its own record has further notes. HSE06's, DD-r²SCAN's, HISS's and r²SCAN's rest on an extended curve.", "HSE06": 3.28, "DD-r²SCAN": 3.44, "HISS": 3.95}, {"member": "(-1/-2)", "note": "-1 is never the stable charge. Its own record has further notes. r²SCAN's rests on an extended curve.", "HSE06": 1.11, "DD-r²SCAN": 1.21, "HISS": 1.32, "r²SCAN": 0.75}]}, {"quantity": "the classical barrier to capturing an electron, in eV, where the level is in the gap and the curves give one under 2.5", "methods_and_checks": ["DFT, in supercells of 120 to 224 sites, with the screened hybrid HSE06, r²SCAN with 1/ε∞ of exact exchange (DD-r²SCAN), the middle-range hybrid HISS and plain r²SCAN. Each has its own band edges and its own curves, along the line between the two charges' minima. A small v is a vacancy. These missed their lab check: half of 16 in HSE06 were 0.12 to 2.3 eV where the measured activation energy is under 0.09, so a high one doesn't show that the real capture is slow."], "members": [{"member": "(+2/+1)", "note": "Its own record has further notes. HSE06's is over 2.5."}, {"member": "(+1/0)", "note": "Its own record has further notes. HSE06's is over 2.5."}, {"member": "(0/-1)", "note": "-1 is never the stable charge. Its own record has further notes. HSE06's and HISS's rest on an extended curve.", "HSE06": 0.0, "HISS": 0.0, "r²SCAN": 0.0}, {"member": "(-1/-2)", "note": "-1 is never the stable charge. Its own record has further notes."}]}, {"quantity": "the classical barrier to capturing a hole, in eV, where the level is in the gap and the curves give one under 2.5", "methods_and_checks": ["DFT, in supercells of 120 to 224 sites, with the screened hybrid HSE06, r²SCAN with 1/ε∞ of exact exchange (DD-r²SCAN), the middle-range hybrid HISS and plain r²SCAN. Each has its own band edges and its own curves, along the line between the two charges' minima. A small v is a vacancy. These missed their lab check: half of 16 in HSE06 were 0.12 to 2.3 eV where the measured activation energy is under 0.09, so a high one doesn't show that the real capture is slow."], "members": [{"member": "(+2/+1)", "note": "Its own record has further notes. HSE06's, DD-r²SCAN's and HISS's rest on an extended curve.", "DD-r²SCAN": 0.04, "HISS": 0.06}, {"member": "(+1/0)", "note": "Its own record has further notes. HSE06's, DD-r²SCAN's, HISS's and r²SCAN's rest on an extended curve.", "HSE06": 0.04, "DD-r²SCAN": 0.0, "HISS": 0.01}, {"member": "(0/-1)", "note": "-1 is never the stable charge. Its own record has further notes. r²SCAN's rests on an extended curve."}, {"member": "(-1/-2)", "note": "-1 is never the stable charge. Its own record has further notes. HSE06's, DD-r²SCAN's, HISS's and r²SCAN's rest on an extended curve.", "HSE06": 0.0, "HISS": 0.05, "r²SCAN": 0.01}]}]}